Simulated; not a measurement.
{"formula": "RbTlGeI4", "space_group": "I4mm", "property": "band gap", "method": {"name": "HSE06, without phonons or spin–orbit coupling, but for the values that name the coupling", "program": "dft", "known_error": "In our tests on 150 semiconductors to which it gave 1 to 4 eV, HSE06 missed the measured gap by 0.3 eV on average, and was up to about 1 eV too narrow in ionic ones."}, "notes": ["The change that spin–orbit coupling makes to the gap is from HSE06 made self-consistent with it.", "If this is a halide perovskite, its gap with the coupling is far too narrow: in our tests by 0.5 eV with germanium, and in static cubic cells by 1.1 to 2.1 with tin and 1.5 with lead.", "Coordinates of k are in the reciprocal axes of the conventional cell."], "values": {"band_gap_eV": 1.17, "gap_type": "direct", "valence_top_at": "zone-boundary point k = (0.5, 0.5, 0)", "conduction_bottom_at": "zone-boundary point k = (0.5, 0.5, 0)", "least_direct_gap_eV": 1.17, "band_gap_with_spin_orbit_eV": 1.04, "least_direct_gap_with_spin_orbit_eV": 1.04}, "structure": {"cell": {"a": 5.752, "c": 17.808}, "sites": [["Rb", "2a", 0, 0, 0], ["Tl", "2a", 0, 0, 0.2759], ["Ge", "2a", 0, 0, 0.6421], ["I", "2a", 0, 0, 0.463], ["I", "2a", 0, 0, 0.8023], ["I", "4b", 0, 0.5, 0.1385]], "relaxed_in": "r²SCAN+rVV10", "starting_structure": "a calculated one from the Alexandria database"}, "ground_state": {"method": "r²SCAN+rVV10", "program": "dft", "energy_above_hull_meV_per_atom": 62, "band_gap_eV": 0.88, "band_gap_with_spin_orbit_eV": 0.76, "magnetic_order": "none"}, "notes_on_the_results": {"notes": ["The valence bands are as high at the zone-boundary point k = (0.5, 0.5, 0.5), to within 0.01 eV."]}, "run_times": {"this_property": ["HSE06 single point with band energies, 2 runs (7 atoms): 14 s (16 k-points, bands at 1 k-point) and 51 s (75 k-points, bands at 3 k-points) on 16 vCPUs (Intel Xeon).", "HSE06+SOC single point with band energies (7 atoms, 16 k-points, bands at 1 k-point): 81 s on 16 vCPUs (Intel Xeon).", "Together these used 39 vCPU-minutes."]}}